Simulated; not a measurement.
{"formula": "GaBO3", "space_group": "Pnma", "property": "relaxed structure and formation energy", "method": {"name": "r²SCAN", "program": "dft", "known_error": "On oxides and halides in our tests, it missed measured formation enthalpies by 0.07 eV per atom and volumes by 1% on average. Its competing phases and elements may have used any of our builds. Put on one zero, their energies agreed within 0.13 meV per atom in nine of ten, but about one magnetic run in fifty ended in another state."}, "notes": ["A learned potential took the relaxation's first steps, and DFT finished it. No distortion of lower symmetry was looked for, except any that an order of spins or orbitals brings, so the crystal may be unstable against one.", "The hull is built from a list of measured and predicted phases of these elements, in the same method. Most of those were relaxed by a learned potential and then loosely by DFT, which in a few left the potential's cell as it was.", "A label such as O1 counts that element's sites, in the structure's order.", "The formation energy is relative to α-Ga, α-rhombohedral B and O₂ molecules.", "The gap in r²SCAN is typically 20 to 30% too narrow, by our tests."], "values": {"formation_energy_eV_per_atom": -2.289, "energy_above_hull_meV_per_atom": 54, "cohesive_energy_eV_per_atom": 5.8, "band_gap_eV": 4.52, "gap_is_direct": false, "least_direct_gap_eV": 4.58, "density_g_per_cm3": 4.83, "volume_Å3_per_atom": 8.85, "magnetic_order": "none", "dimensions_of_bonding": 3, "is_polar": false, "nearest_neighbours_Å": {"B–O": 1.37, "Ga–O": 1.96}, "neighbours": {"Ga": "6 O (2 at 1.96, 2 at 1.97 and 2 at 2.06 Å) [GaO₆ octahedron, angles 85 to 95°]", "B": "3 O (1 at 1.37 and 2 at 1.38 Å)", "O1": "1 B at 1.37 Å and 2 Ga at 2.06 Å", "O2": "1 B at 1.38 Å and 2 Ga at 1.96 and 1.97 Å"}, "shortest_distances_of_other_pairs_Å": {"Ga–Ga": 3.52}, "lowest_mixture_of_other_formulas": [{"formula": "B2O3", "space_group": "P3_121", "share_of_atoms": 0.5, "formation_energy_eV_per_atom": -2.544, "structure_is_from": "the Materials Project"}, {"formula": "Ga2O3", "space_group": "C2/m", "share_of_atoms": 0.5, "formation_energy_eV_per_atom": -2.087, "structure_is_from": "the Materials Project"}], "energy_above_that_mixture_meV_per_atom": 26}, "measured": ["Measured on GaBO3 (R-3c): volume 8.53 Å³/atom (100 K, diffraction)."], "structure": {"cell": {"a": 5.533, "b": 7.349, "c": 4.351}, "sites": [["Ga", "4a", 0, 0, 0], ["B", "4c", 0.1288, 0.25, 0.4978], ["O", "4c", 0.0358, 0.25, 0.2072], ["O", "8d", 0.1855, 0.0898, 0.6486]], "relaxed_in": "r²SCAN", "before_relaxation": {"source": "a calculated one from the Open Quantum Materials Database", "space_group": "Pnma", "cell": {"a": 5.53, "b": 7.383, "c": 4.37}, "sites": [["Ga", "4a", 0, 0, 0], ["B", "4c", 0.129, 0.25, 0.4973], ["O", "4c", 0.0357, 0.25, 0.207], ["O", "8d", 0.1847, 0.0899, 0.6485]]}}, "notes_on_the_results": {"notes": ["Through its 6 O, Ga shares corners with 6 Ga (Ga–O–Ga 127°) and 6 B. Through its 3 O, B shares corners with 6 Ga.", "The crystal lies 54 meV per atom above another structure of this formula, a measured one (COD 1520321) in space group R-3c. That structure has a formation energy of −2.343 eV per atom and 8.6 Å³ per atom, and is listed with 10 atoms in its primitive cell. On its own mesh of k-points, that structure's gap is 5.0 eV in r²SCAN.", "No moments survive from a start with parallel spins.", "The band gap is indirect, from a point near k = (0, 0, 0.29) to Γ. The least direct gap lies at Γ. Here k is in the reciprocal axes of the conventional cell."]}, "run_times": {"relaxation_and_ground_state": ["The learned potential PET-MAD, first guess at the structure, which DFT may not use (20 atoms): 31 s on 4 vCPUs (Intel Xeon).", "r²SCAN single point, 2 runs (20 atoms): 12 s (48 k-points, spin-polarised) and 17 s (224 k-points) on 4 vCPUs (AMD EPYC).", "r²SCAN relaxation (20 atoms, 48 k-points, 5 steps): 12 s on 4 vCPUs (AMD EPYC).", "r²SCAN single point with band energies (20 atoms, 48 k-points, bands at 88 k-points): 9 s on 16 vCPUs (AMD EPYC).", "r²SCAN single point with band energies (20 atoms, 48 k-points, bands at 17 k-points): 9 s on 4 vCPUs (AMD EPYC).", "Together these used 7.8 vCPU-minutes."]}}